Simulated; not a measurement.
{"formula": "Pm2O3", "space_group": "Ia-3", "property": "large polarons", "method": {"name": "r²SCAN, by Fröhlich's model and Feynman's solution of it, from the band masses, the Born charges and the vibrations at Γ", "program": "our DFT code", "known_error": "In our tests on six simple semiconductors and halides, the electrons' coupling lay within 20% of the value that follows from measurements in five (listed by Devreese, arXiv:cond-mat/0004497) and was half of it in CuCl (whose measured phonon we took from memory), and holes, edges of d or f bands and compounds of Pb, Bi or Po weren't tested; none of those tests used our PAW files with 4f in the core."}, "notes": ["With 4f held in the core, the band edges are those of the other electrons, and the real crystal may have a 4f level between them.", "Masses are in electron masses, at the polar phonons' energy from each band edge, and α is the Fröhlich coupling. The model leaves out short-range forces, which can trap a carrier whatever its α.", "Here k is in the reciprocal vectors of the cell that is given.", "The remaining notes are on the crystal's structure and ground state.", "Pm is calculated as trivalent, with its 4f electrons held in the core, so their moment and levels are left out. Its PAW file is pslibrary's, regenerated with an added f projector that was set by agreement with VASP.", "The gap in r²SCAN is usually too narrow, but the 4f levels that are left out, above all Pr's and Tb's, can really lie inside a wide gap, and make the real one narrower still."], "values": {"electron_frohlich_coupling": 1.92, "electron_polaron_binding_meV": 131, "electron_polaron_mass_m_e": 0.81, "hole_frohlich_coupling": null, "hole_polaron_binding_meV": null, "hole_polaron_mass_m_e": null, "mean_longitudinal_polar_phonon_meV": 67}, "structure": {"cell": {"a": 11.032}, "sites": [["Pm", "8a", 0, 0, 0], ["Pm", "24d", 0.2811, 0, 0.25], ["O", "48e", 0.1001, 0.1407, 0.6288]], "relaxed_in": "r²SCAN", "starting_structure": "a calculated one from the Materials Project"}, "ground_state": {"method": "r²SCAN", "program": "our DFT code", "energy_above_hull_meV_per_atom": 0, "magnetic_order_without_4f_moments": "none"}, "notes_on_the_results": {"notes": ["ε∞ is 3.95 and ε₀ is 14.1, and 1/ε∞ − 1/ε₀, as a mean over directions, is 0.182. The longitudinal polar modes that screen most lie at about 67 meV.", "Electrons, at Γ: the conductivity mass is 0.56, and α uses ⟨√m⟩² = 0.54. Summed over the polar modes, α is 1.92, and with a mean phonon of 67 meV the length √(ħ/2mω) is 10.3 Å. The polaron is bound by 131 meV, and its mass is 0.81.", "Holes, at a point near k = (0.5, 0, 0): the conductivity mass is 7.3, and α uses ⟨√m⟩² = 5.8, over 2 bands. Summed over the polar modes, α is 6.29, and with a mean phonon of 67 meV the length √(ħ/2mω) is 3.1 Å. The polaron is bound by 472 meV, and its mass is 64. The bands' mixing, which is left out, would make the polaron heavier. By direction and band, the masses run from about 2.1 to 18 or more, so one mass stands for them only roughly. The polaron's binding and mass are unsure, since so strongly coupled a carrier may well trap itself and hop, which a large polaron's model doesn't describe. None of these numbers for the holes counts as a value, since in some directions their band turns back short of the energy at which its mass is fitted, so that the fitted masses jump from one direction to the next.", "Each band within 0.12 eV of an edge is calculated out to 0.4 Å⁻¹ from it, and interpolated smoothly between the calculated directions. The conductivity mass is from the carriers' mean squared speed in those bands, by Boltzmann's weights. Their kT is set to two fifths of the phonons' energy, so that a parabolic band's current would be carried at that energy.", "For the coupling and the range of masses, a band is taken as a parabola in each direction, which understates α and the polaron's mass where it flattens further out. Where it doesn't reach the phonons' energy, the parabola is fitted where it comes nearest to that, and is rough. In the coupling, a split-off band counts by its Boltzmann factor at 300 K, or is left out if it's over 0.04 eV away and flat in some direction. A polaron's mass is the conductivity mass times the factor that Feynman's whole solution gives for the ellipsoid that best fits its band."]}, "run_times": {"this_property": ["Our DFT code, r²SCAN DFPT Γ-point phonons, permittivity and Born charges with their ground state (40 atoms, 3×3×3 k-mesh): 13 min on 16 vCPUs (AMD EPYC).", "Our DFT code, r²SCAN single point with band energies, 3 runs (40 atoms, 3×3×3 k-mesh): from 10 s (bands at 9 k-points) to 49 s (bands at 98 k-points) on 16 vCPUs (AMD EPYC), summing to 93 s.", "Together these used 3.8 vCPU-hours."]}}